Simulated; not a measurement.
{"formula": "Sc2S3", "space_group": "C2/c", "property": "elastic stiffness", "method": {"name": "r²SCAN, from the stresses under strains of about 1% with the atoms relaxed, at 0 K", "program": "dft", "known_error": "In our tests of r²SCAN on semiconductors and insulators without moments, the bulk modulus was typically 6% from the measured one (167 crystals), and the shear modulus 4%, mostly too high (57)."}, "notes": ["The constants are the independent ones, in Voigt's notation, with x along a and y in the plane of a and b.", "The first three moduli are a polycrystal's, as Hill's means of Reuss's and Voigt's bounds, and they give the sound speeds and the Debye temperature. The hydrostatic bulk modulus is a single crystal's, in the limit of zero pressure. The minimum conductivity is Cahill's estimate of what vibrations alone would carry in the same solid fully disordered, at high temperature, and isn't the crystal's.", "An elastically stable crystal can still have unstable vibrations.", "The remaining notes are on the crystal's structure and ground state.", "The gap in r²SCAN is typically 20 to 30% too narrow, by our tests."], "caution": "The crystal's structure or ground state is in some doubt; see the notes after the results.", "values": {"bulk_modulus_GPa": 65.3, "shear_modulus_GPa": 43.5, "young_modulus_GPa": 107, "poisson_ratio": 0.23, "elastically_stable": true, "elastic_constants_GPa": {"C11": 96.0, "C12": 34.9, "C13": 34.1, "C22": 132, "C23": 47.7, "C33": 138, "C44": 56.1, "C55": 46.5, "C66": 37.9, "C15": -4.2, "C25": 14.6, "C35": 1.9, "C46": 7.3}, "density_g_per_cm3": 2.91, "hydrostatic_bulk_modulus_GPa": 63.9, "bulk_modulus_bounds_GPa": [63.9, 66.6], "shear_modulus_bounds_GPa": [42.2, 44.7], "universal_anisotropy_index": 0.34, "bulk_over_shear_modulus": 1.5, "young_moduli_along_x_y_z_GPa": [81.7, 104, 116], "linear_compressibilities_along_x_y_z_per_TPa": [7.42, 4.3, 3.93], "longitudinal_sound_speed_km_per_s": 6.51, "transverse_sound_speed_km_per_s": 3.87, "mean_sound_speed_km_per_s": 4.28, "debye_temperature_K": 460, "minimum_lattice_thermal_conductivity_W_per_m_K": 1.0}, "measured": ["Measured on Sc2S3 (Fddd): density 2.897 g/cm³ (directly measured density).", "Measured on Sc2S3 (Sc2S3 type, orthorhombic, Fddd): density 2.89 g/cm³ (298 K).", "Measured on Sc2S3 (orthorhombic, Fddd): density 2.96 g/cm³ (powder, x-ray diffraction)."], "structure": {"cell": {"a": 6.487, "b": 10.964, "c": 6.362, "beta": 109.91}, "sites": [["Sc", "4e", 0, 0.2435, 0.25], ["Sc", "4e", 0, 0.588, 0.25], ["S", "4c", 0.25, 0.25, 0], ["S", "8f", 0.2307, 0.4117, 0.5001]], "relaxed_in": "r²SCAN", "starting_structure": "a calculated one from the Alexandria database"}, "ground_state": {"method": "r²SCAN", "program": "dft", "energy_above_hull_meV_per_atom": 29, "magnetic_order": "none"}, "notes_on_the_results": {"notes": ["The remaining notes are on the crystal's structure and ground state.", "The crystal lies 29 meV per atom above another structure of this formula, one from the Materials Project in space group Fddd."]}, "run_times": {"this_property": ["r²SCAN relaxation in a fixed cell for the elastic constants, 9 runs (10 atoms, 100 k-points): from 7 s (2 steps) to 13 s (4 steps) on 16 vCPUs (AMD EPYC), summing to 95 s."]}}